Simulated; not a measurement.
{"formula": "Rb2LiNbS4", "space_group": "P-1", "property": "surface energy and band edges", "of": {"face": "(0 0 1)", "terminations": ["Rb, with S at 0.10 Å beneath it as cut", "Rb, with S at 0.54 Å beneath it as cut"]}, "method": {"name": "r²SCAN+rVV10 on a slab, with HSE06 for the band edges that are marked so", "program": "dft", "known_error": "In our tests on ten faces, ionisation energies were on average 0.4 eV off in HSE06 and 0.8 in r²SCAN, and up to 1.1 and 1.7 too low (MgO), and seven faces' affinities 0.3 and 0.4 eV off on average, and up to 0.9 and 1.2; the surface energy is untested."}, "notes": ["The cut breaks 12.6 Rb–S (3.35 to 3.88 Å) and 2.5 Li–S (2.38 to 2.47 Å) bonds per nm², for the two new faces together.", "The slab's two sides differ, so its energy and stress are their means, and any pair of numbers is in the order of the terminations.", "The slab is bare and stoichiometric. A learned potential (PET-OMat) chose its cut and starting positions, from which r²SCAN+rVV10 relaxed it, with its middle held. A reconstruction may have been missed.", "The remaining notes are on the crystal's structure and ground state.", "The gap in r²SCAN+rVV10 is typically 20 to 30% too narrow, by our tests."], "structure": {"cell": {"a": 7.022, "b": 11.386, "c": 11.812, "alpha": 71.78, "beta": 87.56, "gamma": 83.17}, "sites": [["Rb", "2i", 0.1748, 0.0967, 0.2535], ["Rb", "2i", 0.2357, 0.6284, 0.7212], ["Rb", "2i", 0.2516, 0.651, 0.3473], ["Rb", "2i", 0.2515, 0.1559, 0.8563], ["Li", "2i", 0.2784, 0.4779, 0.0702], ["Li", "2i", 0.3285, 0.9896, 0.5863], ["Nb", "2i", 0.2761, 0.2745, 0.4864], ["Nb", "2i", 0.2856, 0.7702, 0.9871], ["S", "2i", 0.0308, 0.6628, 0.992], ["S", "2i", 0.0453, 0.1438, 0.5354], ["S", "2i", 0.2313, 0.8984, 0.1008], ["S", "2i", 0.2471, 0.4045, 0.5986], ["S", "2i", 0.2592, 0.379, 0.288], ["S", "2i", 0.3402, 0.8828, 0.7948], ["S", "2i", 0.4409, 0.8527, 0.4672], ["S", "2i", 0.4644, 0.3765, 0.9335]], "relaxed_in": "r²SCAN+rVV10", "starting_structure": "a measured one from the Crystallography Open Database", "slab": {"atoms": 64, "thickness_A": 22.4, "surface_cell": {"a": 7.02, "b": 11.39, "gamma": 83.2}}}, "values": {"mean_surface_energy_J_per_m2": 0.3, "ionisation_energy_eV": [4.66, 4.78], "electron_affinity_eV": [2.03, 2.15], "ionisation_energy_hse06_eV": [4.99, 5.1], "electron_affinity_hse06_eV": [1.74, 1.86], "mean_tensile_surface_stress_averaged_over_directions_N_per_m": 0.1, "outer_atoms_move_out_from_slab_middle_A": [{"Rb": -0.27}, {"Rb": -0.45}]}, "ground_state": {"method": "r²SCAN+rVV10", "program": "dft", "energy_above_hull_meV_per_atom": 0, "magnetic_order": "none"}, "run_times": {"this_property": ["The learned potential PET-OMat, first guess at the structure, which DFT may not use (32 atoms): 18 s on 4 vCPUs (AMD EPYC).", "The learned potential PET-OMat, screening and relaxations of candidate slabs, 3 runs (at most 128 atoms): from 81 s (1 face) to 18 min (19 faces) on 16 vCPUs, summing to 21 min.", "r²SCAN+rVV10 relaxation in a fixed cell, 7 runs (cell with vacuum): from 20 s (32 atoms, 6 k-points, 5 steps) to 1.8 min (64 atoms, 6 k-points, 7 steps) on 16 vCPUs (Intel Xeon), summing to 6.4 min.", "r²SCAN+rVV10 single point, 16 runs: from 12 s (32 atoms, 6 k-points, cell with vacuum) to 8.8 min (128 atoms, 20 k-points, cell with vacuum) on 16 vCPUs (Intel Xeon), summing to 19 min.", "r²SCAN+rVV10 single point with band energies, 5 runs: from 12 s (32 atoms, 12 k-points, bands at 1 k-point) to 1.9 min (64 atoms, 6 k-points, bands at 17 k-points, cell with vacuum) on 16 vCPUs (Intel Xeon), summing to 5.3 min.", "HSE06 single point (32 atoms, 8 k-points): 26 s on 32 vCPUs (Intel Xeon).", "HSE06 single point (32 atoms, 4 k-points, cell with vacuum): 53 s on 16 vCPUs (Intel Xeon).", "Together these used 14 vCPU-hours.", "These runs were for 5 cuts of its faces together."]}}